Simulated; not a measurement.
{"formula": "TlInS2", "space_group": "R-3m", "property": "Seebeck coefficient against doping and temperature", "of": {"carriers": "holes"}, "method": {"name": "Boltzmann equation at a constant relaxation time, on r²SCAN's bands with spin–orbit coupling", "program": "The DFT code and BoltzTraP2 26.3.1", "known_error": "In our tests on 18 doped crystals with gaps under 1 eV in r²SCAN, it missed 76 measured coefficients by 24 μV/K in the median, and nine in ten by under 100."}, "notes": ["BoltzTraP2 interpolated the bands from 373 k-points that symmetry leaves distinct, and misses further points near the edges by about 1 meV.", "Each mass is that of one parabolic band with as many holes and the same conductivity or Seebeck coefficient. Those are of the holes alone, and count the undoped crystal's own among them.", "The values without an axis are for grains of all orientations side by side.", "While one sign of carrier conducts, the coefficient depends on how the relaxation time changes with energy, and not on its length. The second set of values has scattering in proportion to the density of states, which in doped crystals missed measurements by more, nearly always falling short, and sometimes had the wrong sign.", "Doping only moves the Fermi level in the static crystal's bands, which is crude at 10²¹ per cm³. Phonon drag and polarons are left out, and whether the crystal can be so doped or so heated isn't calculated.", "The remaining notes are on the crystal's structure and ground state.", "The measured crystal that matches it was made under high pressure, and may be only metastable at normal pressure."], "caution": "Some of these results are doubtful; see the notes after them.", "structure": {"cell": {"a": 3.871, "c": 22.428}, "sites": [["Tl", "3a", 0, 0, 0], ["In", "3b", 0, 0, 0.5], ["S", "6c", 0, 0, 0.2307]], "relaxed_in": "r²SCAN", "starting_structure": "a measured one from the Crystallography Open Database"}, "values": {"net_doping_per_cm3": [1e+18, 1e+19, 1e+20, 1e+21], "seebeck_coefficient_microvolt_per_K": {"300 K": [464, 268, 96, 24], "600 K": [546, 349, 162, 57], "900 K": [418, 400, 212, 93]}, "seebeck_coefficient_with_scattering_by_density_of_states_microvolt_per_K": {"300 K": [426, 232, 69, 2], "600 K": [505, 308, 124, 3], "900 K": [422, 352, 162, 15]}, "seebeck_coefficient_by_axis_microvolt_per_K": {"a": {"300 K": [499, 303, 124, 37], "600 K": [588, 392, 201, 85], "900 K": [271, 448, 262, 131]}, "c": {"300 K": [459, 263, 90, 16], "600 K": [536, 339, 151, 39], "900 K": [470, 385, 196, 67]}}, "conductivity_over_relaxation_time_1e18_per_ohm_m_s": {"300 K": [0.074, 0.73, 6.6, 42], "600 K": [0.065, 0.65, 6.1, 42], "900 K": [0.075, 0.59, 5.6, 41]}, "conductivity_over_relaxation_time_by_axis_1e18_per_ohm_m_s": {"a": {"300 K": [0.015, 0.15, 1.7, 24], "600 K": [0.018, 0.18, 1.9, 25], "900 K": [0.029, 0.2, 2.1, 25]}, "c": {"300 K": [0.19, 1.9, 16, 78], "600 K": [0.16, 1.6, 14, 76], "900 K": [0.17, 1.4, 13, 73]}}, "undoped_seebeck_coefficient_microvolt_per_K": {"600 K": -160, "900 K": -121}, "undoped_seebeck_coefficient_with_scattering_by_density_of_states_microvolt_per_K": {"600 K": -79, "900 K": 0}, "undoped_seebeck_coefficient_by_axis_microvolt_per_K": {"a": {"600 K": -590, "900 K": -387}, "c": {"600 K": 108, "900 K": 61}}, "undoped_conductivity_over_relaxation_time_1e18_per_ohm_m_s": {"600 K": 0.0015, "900 K": 0.049}, "undoped_conductivity_over_relaxation_time_by_axis_1e18_per_ohm_m_s": {"a": {"600 K": 0.00087, "900 K": 0.03}, "c": {"600 K": 0.0028, "900 K": 0.088}}, "undoped_carriers_of_each_sign_per_cm3": {"600 K": 9800000000000000.0, "900 K": 3.6e+17}, "fermi_level_below_the_valence_band_top_eV": {"300 K": [-0.08, -0.02, 0.08, 0.4], "600 K": [-0.21, -0.09, 0.06, 0.38], "900 K": [-0.36, -0.18, 0.02, 0.36]}, "conductivity_mass_in_electron_masses": {"300 K": [0.38, 0.38, 0.43, 0.67], "600 K": [0.43, 0.43, 0.46, 0.67], "900 K": [0.48, 0.48, 0.51, 0.68]}, "seebeck_mass_in_electron_masses": {"300 K": [0.8, 0.79, 0.74, 0.81], "600 K": [0.75, 0.75, 0.74, 0.97], "900 K": [0.76, 0.76, 0.77, 1.1]}, "highest_power_factor_over_relaxation_time_1e10_W_per_m_K2_s": {"300 K": 7.0, "600 K": 16, "900 K": 36}, "doping_at_that_power_factor_per_cm3": {"300 K": 4e+19, "600 K": 1e+20, "900 K": 1e+21}, "seebeck_coefficient_at_that_power_factor_microvolt_per_K": {"300 K": 155, "600 K": 156, "900 K": 93}, "with_a_coefficient_of_at_least_100_microvolt_per_K": {"highest_power_factor_over_relaxation_time_1e10_W_per_m_K2_s": {"900 K": 31}, "doping_at_that_power_factor_per_cm3": {"900 K": 7e+20}, "seebeck_coefficient_at_that_power_factor_microvolt_per_K": {"900 K": 100}}, "gap_of_these_bands_eV": 0.9}, "ground_state": {"method": "r²SCAN", "program": "dft", "energy_above_hull_meV_per_atom": 0, "magnetic_order": "none"}, "notes_on_the_results": {"notes": ["The undoped crystal's own electrons and holes change the coefficient by 10 μV/K or more up to 10¹⁸ per cm³ at 900 K, and the second set's often at heavier doping and lower temperature too. Those values hang on the gap, and on giving electrons and holes the same relaxation time. r²SCAN usually makes a gap too narrow. HSE06 gives these bands a gap of 1.21 eV.", "The bands have a gap of 0.90 eV, against a gap of 0.97 eV without spin–orbit coupling.", "Within 0.3 eV of their top, the valence bands have maxima at the zone-boundary point k = (0, 0, 1.5) (one valley). Here k is in the reciprocal axes of the conventional cell. Valleys with a barrier of under 15 meV between them count as one.", "The undoped values hang on the gap, and the coefficient above all on the assumption that electrons and holes have the same relaxation time. At 600 K they hold only for a perfect crystal, since a real one's defects can outnumber so few carriers. At 300 K the gap is too wide for the sums to give them.", "The highest power factor is sought among the dopings of 10¹⁷ to 10²¹ per cm³ that give the coefficient the carriers' own sign, and leave the Fermi level within 0.5 eV of the gap. At 900 K it is still rising at one of those limits. At 900 K its coefficient is under 100 μV/K in size, so the carriers' own conduction of heat would leave a poor thermoelectric.", "The remaining notes are on the crystal's structure and ground state.", "Without spin–orbit coupling, a narrow gap in r²SCAN of a compound of Sb, Te, Hg or Tl can be too wide as well as too narrow."]}, "run_times": {"this_property": ["r²SCAN+SOC single point with band energies (4 atoms, 242 k-points, bands at 50 k-points): 11 s on 4 vCPUs (AMD EPYC).", "r²SCAN+SOC single point with band energies, 3 runs (4 atoms, 242 k-points): from 6 s (bands at 65 k-points) to 8 s (bands at 157 k-points) on 16 vCPUs (AMD EPYC), summing to 22 s.", "BoltzTraP2, band interpolation and Boltzmann transport (4 atoms, 5 bands, 373 irreducible k-points): 16 s on 4 vCPUs (Intel Xeon).", "BoltzTraP2, band interpolation and search for valleys (4 atoms, 5 bands, 373 irreducible k-points): 14 s on 4 vCPUs (Intel Xeon).", "Together these used 8.6 vCPU-minutes."]}}